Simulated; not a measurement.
{"formula": "Ba2Ta6O15(SeO3)2", "space_group": "C2/m", "property": "band gap under pressure", "method": {"name": "r²SCAN, from cells of slightly less and more volume with the shape and atoms relaxed, at 0 K", "program": "dft", "known_error": "In our tests of r²SCAN on nine mostly stiff crystals without moments, the gap's dE/d ln V was on average 1.0 eV from the measured one and its dE/dP 7 meV per GPa, though a soft crystal's error per GPa can be many times that."}, "notes": ["The slopes leave out spin–orbit coupling, which can change them.", "The remaining notes are on the crystal's structure and ground state.", "In a wide-gap oxide of Ti, V, Nb, Ta, Mo or W, the gap in r²SCAN is typically 0 to 15% below the measured edge of absorption, by our tests.", "With spin–orbit coupling a gap in r²SCAN is usually too narrow, so it needn't be nearer the real one than the gap without."], "structure": {"cell": {"a": 16.606, "b": 5.667, "c": 9.633, "beta": 97.18}, "sites": [["Ba", "4i", 0.1355, 0, 0.5338], ["Ta", "4i", 0.0996, 0, 0.9188], ["Ta", "4i", 0.3215, 0, 0.83], ["Ta", "4i", 0.4818, 0, 0.3334], ["Se", "4i", 0.2729, 0, 0.2692], ["O", "2a", 0, 0, 0], ["O", "4h", 0, 0.2799, 0.5], ["O", "4i", 0.2073, 0, 0.842], ["O", "4i", 0.3548, 0, 0.396], ["O", "4i", 0.4136, 0, 0.7164], ["O", "8j", 0.0632, 0.2403, 0.7783], ["O", "8j", 0.1458, 0.2502, 0.0519], ["O", "8j", 0.2201, 0.229, 0.333]], "relaxed_in": "r²SCAN", "starting_structure": "a guess, made by putting other elements into another crystal's structure, and relaxing or resizing it with learned potentials"}, "values": {"gap_slope_with_pressure_meV_per_GPa": 22.2, "gap_slope_with_log_volume_eV": -3.13, "least_direct_gap_slope_with_log_volume_eV": -3.34, "hydrostatic_bulk_modulus_GPa": 141}, "ground_state": {"method": "r²SCAN", "program": "dft", "energy_above_hull_meV_per_atom": 0, "band_gap_eV": 3.43, "band_gap_with_spin_orbit_eV": 3.31, "magnetic_order": "none"}, "notes_on_the_results": {"notes": ["With 2% less and more volume (steps of 0.02 in ln V), and the shape and atoms relaxed, the pressure changes by +2.93 and −2.72 GPa, which is a bulk modulus of 141 GPa. Each 1% of volume changes a by 0.19%, b by 0.33% and c by 0.48%, and the angles too.", "The r²SCAN gap changes by +63 meV when squeezed and by −62 meV when stretched, so dE/d ln V is −3.13 eV and dE/dP is 22.2 meV per GPa.", "The least direct gap changes by +66 meV when squeezed and by −68 meV when stretched, so its dE/d ln V is −3.34 eV and its dE/dP is 23.7 meV per GPa."]}, "run_times": {"this_property": ["r²SCAN relaxation in a fixed cell, 7 runs (31 atoms, 96 k-points): from 37 s (3 steps) to 2.2 min (7 steps) on 16 vCPUs (Intel Xeon), summing to 9.9 min.", "r²SCAN single point with band energies, 3 runs (31 atoms, 24 k-points, bands at 51 k-points): 24 to 25 s each on 16 vCPUs (Intel Xeon), summing to 74 s.", "Together these used 3.0 vCPU-hours."]}}